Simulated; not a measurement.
{"formula": "ThPaSbN2", "space_group": "I4mm", "property": "Bader charges", "method": {"name": "r²SCAN, with Bader's analysis of the density", "program": "our DFT code", "known_error": "In our tests on over 100 crystals, our DFT code's and VASP's mean charges of an element differed by 0.01 e in the median, and by about 0.3 e at most, in perchlorates, where our DFT code's match a calculation with all the electrons."}, "notes": ["A Bader charge is not an oxidation state: in a salt it's usually smaller, and in an alloy it also counts how the atoms share the space.", "Our own script averages the atoms' charges, and gives any maximum of the density on a bond between two like atoms of a non-metal or metalloid to those atoms.", "The values leave out spin–orbit coupling.", "The remaining notes are on the crystal's structure and ground state.", "Few compounds of Pa have been made, so a missing competing phase is likelier than usual.", "The ground state's two gaps alone don't show whether spin–orbit coupling has inverted the bands.", "With spin–orbit coupling a gap in r²SCAN is usually too narrow, unless the bands are inverted, so it needn't be nearer the real one than the gap without."], "caution": "The crystal's structure or ground state is in some doubt; see the notes after the results.", "values": {"mean_charges_e": {"Th": 2.27, "Pa": 2.34, "Sb": -1.37, "N": -1.62}, "mean_basin_volumes_Å3": {"Th": 20.4, "Pa": 18.9, "Sb": 36.6, "N": 12.7}}, "structure": {"cell": {"a": 3.99, "c": 12.734}, "sites": [["Th", "2a", 0, 0, 0], ["Pa", "2a", 0, 0, 0.3161], ["Sb", "2a", 0, 0, 0.6606], ["N", "4b", 0, 0.5, 0.3984]], "relaxed_in": "r²SCAN", "starting_structure": "a calculated one from the Alexandria database"}, "ground_state": {"method": "r²SCAN", "program": "our DFT code", "energy_above_hull_meV_per_atom": 0, "magnetic_order": "none"}, "notes_on_the_results": {"notes": ["The remaining notes are on the crystal's structure and ground state.", "In r²SCAN, a gap as narrow as this crystal's is often half the real one, or less."]}, "run_times": {"this_property": ["Our DFT code, r²SCAN single point with Bader charges (5 atoms, 400 k-points): 26 s on 4 vCPUs (Intel Xeon)."]}}